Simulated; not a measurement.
{"formula": "CsCu(BF4)2", "space_group": "R-3", "property": "effective masses", "method": {"name": "r²SCAN without spin–orbit coupling or phonons, as the bare bands' conductivity masses, averaged over each edge's carriers at 300 K", "program": "The DFT code and BoltzTraP2 26.3.1"}, "notes": ["A carrier's mass is the harmonic mean over directions.", "The distance to the next band is the least at one k-point, among the states within 0.1 eV of the edge.", "Values are capped at 50 mₑ. A heavier mass is only rough, and the interpolation's noise can make it far too light.", "Coordinates of k are in the reciprocal axes of the conventional cell.", "The remaining notes are on the crystal's structure and ground state.", "r²SCAN puts Cu's and Ag's filled d levels too high, so such a compound's gap is typically 1 to 2 eV too narrow, and can close."], "caution": "Some of these results are doubtful; see the notes after them.", "values": {"electron_mass_mₑ": 0.72, "electron_masses_by_direction_mₑ": {"in the ab plane": 0.71, "along c": 0.74}, "electron_density_of_states_mass_mₑ": 0.7, "effective_density_of_conduction_states_at_300_K_per_cm3": 1.5e+19, "conduction_bottom_at": "Γ", "distance_to_the_next_conduction_band_eV": 2.34, "hole_mass_mₑ": "over 50", "hole_masses_by_direction_mₑ": {"in the ab plane": "over 50", "along c": "over 50"}, "hole_density_of_states_mass_mₑ": "over 50", "valence_top_at": "zone-boundary point k = (0.5, 0, 0.5)", "distance_to_the_next_valence_band_eV": 0.0}, "structure": {"cell": {"a": 5.114, "c": 23.525}, "sites": [["Cs", "3a", 0, 0, 0], ["Cu", "3b", 0, 0, 0.5], ["B", "6c", 0, 0, 0.239], ["F", "6c", 0, 0, 0.2991], ["F", "18f", 0.014, 0.2668, 0.2204]], "relaxed_in": "r²SCAN", "starting_structure": "a calculated one from the Alexandria database"}, "ground_state": {"method": "r²SCAN", "program": "dft", "energy_above_hull_meV_per_atom": 55, "magnetic_order": "none"}, "notes_on_the_results": {"notes": ["The valence band comes within 0.02 eV of its top at Γ too.", "Holes, whose edge lies at the zone-boundary point k = (0.5, 0, 0.5): 2600 mₑ in the ab plane and 11000 along c, with a harmonic mean of 3500. Their band comes within 0.02 eV of that edge at Γ, where the gap counts as direct. Their density-of-states mass, with all bands and valleys, is 79 mₑ. At the edge's own wavevector, the next band lies 0.01 eV lower. Among the states within 0.1 eV of the edge, that vertical distance falls to zero.", "The gap of these bands, 2.16 eV, is well under HSE06's with spin–orbit coupling, 4.26, so their edges may be other states than the real ones, or have other shapes."], "on_the_method": {"known_error": "We have no test on bands as narrow as its holes', whose masses depend strongly on the functional, and whose real carriers often hop as small polarons."}}, "run_times": {"this_property": ["r²SCAN single point with band energies, 3 runs (12 atoms, 49 k-points): from 11 s (bands at 56 k-points) to 16 s (bands at 82 k-points) on 4 vCPUs (Intel Xeon), summing to 41 s.", "r²SCAN single point with band energies, 2 runs (12 atoms, 49 k-points, bands at 320 k-points): 9 to 12 s each on 16 vCPUs (Intel Xeon).", "BoltzTraP2, band interpolation and Boltzmann transport (12 atoms, 6 bands, 159 irreducible k-points): 8 s on 4 vCPUs (AMD EPYC).", "Together these used 8.9 vCPU-minutes."]}}